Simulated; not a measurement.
{"formula": "Na2CdO2", "space_group": "P2_1/c", "property": "relaxed structure and formation energy", "method": {"name": "r²SCAN", "program": "dft", "known_error": "On oxides and halides in our tests, it missed measured formation enthalpies by 0.07 eV per atom and volumes by 1% on average. Its competing phases and elements may have used any of our builds. Put on one zero, their energies agreed within 0.13 meV per atom in nine of ten, but about one magnetic run in fifty ended in another state."}, "notes": ["A learned potential took the relaxation's first steps, and DFT finished it. No distortion of lower symmetry was looked for, except any that an order of spins or orbitals brings, so the crystal may be unstable against one.", "The hull is built from a list of measured and predicted phases of these elements, in the same method. Most of those were relaxed by a learned potential and then loosely by DFT, which in a few left the potential's cell as it was.", "A label such as Na1 counts that element's sites, in the structure's order.", "The formation energy is relative to bcc Na, hcp Cd and O₂ molecules.", "The gap of an oxide of Zn, Cd, In or tetravalent Sn in r²SCAN is often half the real one."], "structure": {"cell": {"a": 8.243, "b": 6.346, "c": 5.791, "beta": 88.98}, "sites": [["Na", "4e", 0.0013, 0.2519, 0.0069], ["Na", "4e", 0.3521, 0.6301, 0.9589], ["Cd", "4e", 0.3411, 0.1053, 0.9003], ["O", "4e", 0.1335, 0.5167, 0.237], ["O", "4e", 0.4611, 0.1242, 0.2292]], "relaxed_in": "r²SCAN", "before_relaxation": {"source": "a guess, made by putting other elements into another crystal's structure, and relaxing or resizing it with learned potentials", "space_group": "P2_1/c", "cell": {"a": 8.249, "b": 6.336, "c": 5.8, "beta": 92.1}, "sites": [["Na", "4e", 0.0059, 0.2495, 0.0104], ["Na", "4e", 0.347, 0.6338, 0.9461], ["Cd", "4e", 0.3439, 0.1093, 0.8894], ["O", "4e", 0.1313, 0.5273, 0.2408], ["O", "4e", 0.463, 0.1225, 0.2308]]}}, "values": {"formation_energy_eV_per_atom": -1.311, "energy_above_hull_meV_per_atom": 37, "cohesive_energy_eV_per_atom": 3.09, "band_gap_eV": 1.39, "gap_is_direct": false, "least_direct_gap_eV": 1.41, "density_g_per_cm3": 4.17, "volume_Å3_per_atom": 15.15, "magnetic_order": "none", "dimensions_of_bonding": 3, "is_polar": false, "nearest_neighbours_Å": {"Cd–O": 2.12, "Na–O": 2.27}, "neighbours": {"Na1": "4 O at 2.33 to 2.54 Å [NaO₄, with angles of 97 to 128°]", "Na2": "4 O at 2.27 to 2.50 Å [NaO₄, with angles of 86 to 156°; 1 more O at 3.16 Å]", "Cd": "4 O at 2.12 to 2.30 Å [CdO₄, with angles of 89 to 143°]", "O1": "1 Cd at 2.12 Å and 5 Na at 2.33 to 2.54 Å", "O2": "3 Cd (1 at 2.17, 1 at 2.21 and 1 at 2.30 Å) and 3 Na (1 at 2.27, 1 at 2.39 and 1 at 2.43 Å)"}, "shortest_distances_of_other_pairs_Å": {"Na–Na": 2.9, "Na–Cd": 2.96, "Cd–Cd": 3.18}, "lowest_mixture_of_other_formulas": [{"formula": "Na2Cd2O3", "space_group": "I4_1md", "share_of_atoms": 0.56, "formation_energy_eV_per_atom": -1.328, "structure_is_from": "our own calculations"}, {"formula": "Na6CdO4", "space_group": "P4_2/nmc", "share_of_atoms": 0.44, "formation_energy_eV_per_atom": -1.37, "structure_is_from": "Alexandria"}], "energy_above_that_mixture_meV_per_atom": 35}, "notes_on_the_results": {"notes": ["Through its 4 O, Na1 shares edges with 4 Na, and corners with 8 Na (Na–O–Na 77 to 152°) and 4 Cd. Through its 4 O, Na2 shares edges with 1 Na and 3 Cd, and corners with 8 Na (Na–O–Na 77 to 164°) and 4 Cd. Through its 4 O, Cd shares edges with 3 Na and 1 Cd, and corners with 8 Na and 4 Cd (Cd–O–Cd 103 to 161°).", "The crystal lies 37 meV per atom above another structure of this formula, one from our own calculations in space group C2/c. That structure has a formation energy of −1.348 eV per atom and 14.9 Å³ per atom, and is listed with 10 atoms in its primitive cell. On its own mesh of k-points, that structure's gap is 1.4 eV in r²SCAN.", "The relaxed crystal is itself among the listed phases, one built by analogy with a form of Na₂ZnO₂.", "No moments survive from a start with parallel spins.", "The band gap is indirect, from the zone-boundary point k = (0.5, 0, 0) to Γ. The least direct gap lies at Γ. Here k is in the reciprocal axes of the conventional cell."]}, "run_times": {"relaxation_and_ground_state": ["The learned potential PET-MAD, first guess at the structure, which DFT may not use (20 atoms): 16 s on 4 vCPUs (AMD EPYC).", "r²SCAN single point (20 atoms, 36 k-points, spin-polarised): 14 s on 4 vCPUs (AMD EPYC).", "r²SCAN single point (20 atoms, 140 k-points): 7 s on 16 vCPUs (AMD EPYC).", "r²SCAN relaxation (20 atoms, 36 k-points, 6 steps): 6 s on 16 vCPUs (AMD EPYC).", "r²SCAN single point with band energies (20 atoms, 36 k-points, bands at 93 k-points): 9 s on 16 vCPUs (AMD EPYC).", "r²SCAN single point with band energies (20 atoms, 36 k-points, bands at 20 k-points): 10 s on 4 vCPUs (AMD EPYC).", "Together these used 8.5 vCPU-minutes."]}}